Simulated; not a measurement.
{"conductor": "CoSi2 (fluorite)", "space_group": "Fm-3m (225)", "shape": "a free-standing (111) film with both faces ending in Si that, as cut, lies 0.77 Å above the next layer, of Co", "atoms_in_the_bare_cut's_repeat": "Co4Si8", "cover_on_the_upper_face": "O", "nominal_thickness_nm_at_r²SCAN's_lattice": 1.23, "series": ["The (111) films of CoSi2 (fluorite) with both faces ending in Si that, as cut, lies 0.77 Å above the next layer, of Co, with O on the upper face", "Covers on the 1.23 nm (111) film of CoSi2 (fluorite) with both faces ending in Si that, as cut, lies 0.77 Å above the next layer, of Co"], "about": "The ballistic conductance counts the channels that are open along the current, with the atoms at rest. It's the most that this perfect periodic structure could pass, with ideal contacts, and isn't a resistivity: a real line conducts far less once it's longer than a mean free path, and roughness can scatter its surface's states most.", "method": "Plane-wave PAW DFT in VASP, in r²SCAN, PBEsol and RPBE, at 450 eV, with the datasets O, Si and Co, about 13 Å of vacuum and no dipole correction. The structure is r²SCAN's, and in PBEsol and RPBE it's scaled evenly to that method's own bulk volume, without being relaxed again. The self-consistent run, which gives the work function, has a Gaussian smearing of 0.06 eV, and k-points that span 60 Å or more. In its fixed potential we took the bands and their slopes at 1027 k-points in r²SCAN, on a mesh that is 2 times as fine near the Fermi level. Our own script then continued each level linearly across its cell of that mesh, found the chemical potential at 300 K, and averaged the number of open channels over the electrons' energies. The bulk's values are calculated likewise, along the same direction. The nominal thickness is that of a layer that holds the conductor's atoms at the bulk's mean volume for an atom. The adsorption energy is over the bare film and half of a molecule of O2, at 0 K and with no zero-point energy, so a negative one binds. 1 fΩ m² is 10⁻¹⁵ Ω m², and one quantum is 77.5 µS.", "structure_found_by": "It's a flat cut through the crystal. It keeps r²SCAN's bulk lattice along its plane, in the shortest repeat. PBEsol relaxed all its atoms, both as cut and from a shaken start with no symmetry. The shaken one ended no lower, to within 5 meV, so r²SCAN then relaxed the other. Longer repeats and other packings weren't searched, so it needn't be the lowest form, and a real film might reconstruct or break up. One O atom in each repeat was then set on the upper face at 6 places in turn, and the whole film was shaken and relaxed in PBEsol. Those ended up to 0.00 eV apart, and r²SCAN relaxed the lowest, in any symmetry that it nearly had and that cost it no energy. Other coverages, other orders and starts beneath the face weren't tried. The cover has one atom in each repeat of the bare film, or 8.2 per nm². It's perfectly ordered, so it changes the bands but scatters nothing. Its atoms lie 3.8 Å apart, in rows that are 3.3 Å apart and run at 60° to [10-1] and 30° to [1-21]. r²SCAN's relaxation has 0.1 eV of smearing, and k-points that span 40 Å or more. With those it also tried a start with parallel moments and one with mixed signs. No moment of 0.1 μB stayed that lowers the cell by 3 meV, so the final runs start with no spin.", "tests": "Our sums gave free electrons' exact conductance within 1% in one, two and three dimensions, but they can miscount at a node or a small gap, usually upwards, unless the mesh there is very fine. Several metals' bulk conductances are within about 1% of those that a second code, our DFT code, gave by another method, and CoSi's and CuAl2's within 3%. A finer mesh moved most tested bulks' by at most about 1%. In seven films, of Cu, Ru, Mo, NiAl, MoP, CoSi and NbAs, a cutoff of 600 eV, 5 Å more vacuum, denser k-points or a finer mesh for the bands moved r²SCAN's conductance by at most 1.1%, its excess energy by 0.4% and its work function by 0.03 eV (0.7%). ", "lab_check": "The conductance hasn't been checked against measurements. The work functions missed our check, on 24 clean faces of ten elements, in films of 1.5 nm or more, against Derry, Kern and Worth's recommended values (as arXiv:1902.07811 quotes them). On average r²SCAN's were 0.28 eV (5.9%) off, PBEsol's 0.20 eV (4.2%) and RPBE's 0.41 eV (8.7%), mostly too low, where our mark was 5%. Their changes between faces were 38 to 43% off, against a mark of 35%, though about 89% had the right sign.", "results": {"r²SCAN": {"ballistic_conductance_along": {"[10-1]": {"in_quanta_of_2e2_over_h_per_nm_of_width": 13.1, "per_area_of_the_cross_section_per_fOhm_m2": 0.827, "the_bulk's_per_fOhm_m2": 0.799, "over_the_bulk's": 1.03, "over_the_bare_film's": 0.962, "quanta_with_the_chemical_potential_shifted_by_eV": {"-0.2": 12.4, "-0.1": 12.2, "+0.1": 12.3, "+0.2": 11.1}, "conductivity_over_the_bulk's_if_all_states_had_one_lifetime": 0.756}, "[1-21]": {"in_quanta_of_2e2_over_h_per_nm_of_width": 11.3, "per_area_of_the_cross_section_per_fOhm_m2": 0.711, "the_bulk's_per_fOhm_m2": 0.812, "over_the_bulk's": 0.876, "over_the_bare_film's": 0.833, "quanta_with_the_chemical_potential_shifted_by_eV": {"-0.2": 10.2, "-0.1": 10.6, "+0.1": 10.6, "+0.2": 9.54}, "conductivity_over_the_bulk's_if_all_states_had_one_lifetime": 0.607}}, "density_of_states_at_the_chemical_potential_per_eV_and_atom_of_the_conductor": 0.497, "the_bulk's_density_of_states": 0.32, "mean_of_the_two_faces'_work_functions_eV": 6.16, "adsorption_energy_eV_per_atom": -2.57}, "PBEsol": {"lengths_scaled_by": 0.9999, "ballistic_conductance_along": {"[10-1]": {"in_quanta_of_2e2_over_h_per_nm_of_width": 13.0, "per_area_of_the_cross_section_per_fOhm_m2": 0.823, "the_bulk's_per_fOhm_m2": 0.804, "over_the_bulk's": 1.02, "over_the_bare_film's": 0.957, "quanta_with_the_chemical_potential_shifted_by_eV": {"-0.2": 12.5, "-0.1": 12.2, "+0.1": 12.2, "+0.2": 10.9}, "conductivity_over_the_bulk's_if_all_states_had_one_lifetime": 0.741}, "[1-21]": {"in_quanta_of_2e2_over_h_per_nm_of_width": 11.1, "per_area_of_the_cross_section_per_fOhm_m2": 0.7, "the_bulk's_per_fOhm_m2": 0.819, "over_the_bulk's": 0.855, "over_the_bare_film's": 0.819, "quanta_with_the_chemical_potential_shifted_by_eV": {"-0.2": 10.0, "-0.1": 10.4, "+0.1": 10.3, "+0.2": 9.09}, "conductivity_over_the_bulk's_if_all_states_had_one_lifetime": 0.584}}, "density_of_states_at_the_chemical_potential_per_eV_and_atom_of_the_conductor": 0.53, "the_bulk's_density_of_states": 0.337, "mean_of_the_two_faces'_work_functions_eV": 6.01, "adsorption_energy_eV_per_atom": -2.55}, "RPBE": {"lengths_scaled_by": 1.0134, "ballistic_conductance_along": {"[10-1]": {"in_quanta_of_2e2_over_h_per_nm_of_width": 12.8, "per_area_of_the_cross_section_per_fOhm_m2": 0.8, "the_bulk's_per_fOhm_m2": 0.783, "over_the_bulk's": 1.02, "over_the_bare_film's": 0.955, "quanta_with_the_chemical_potential_shifted_by_eV": {"-0.2": 12.3, "-0.1": 12.0, "+0.1": 12.0, "+0.2": 10.8}, "conductivity_over_the_bulk's_if_all_states_had_one_lifetime": 0.74}, "[1-21]": {"in_quanta_of_2e2_over_h_per_nm_of_width": 10.9, "per_area_of_the_cross_section_per_fOhm_m2": 0.681, "the_bulk's_per_fOhm_m2": 0.798, "over_the_bulk's": 0.854, "over_the_bare_film's": 0.817, "quanta_with_the_chemical_potential_shifted_by_eV": {"-0.2": 9.89, "-0.1": 10.3, "+0.1": 10.2, "+0.2": 9.02}, "conductivity_over_the_bulk's_if_all_states_had_one_lifetime": 0.588}}, "density_of_states_at_the_chemical_potential_per_eV_and_atom_of_the_conductor": 0.547, "the_bulk's_density_of_states": 0.354, "mean_of_the_two_faces'_work_functions_eV": 5.88, "adsorption_energy_eV_per_atom": -2.22}}, "agreement_on_the_conductance_per_area": {"[10-1]": {"range_across_methods_as_percent_of_their_mean": 3, "it_is": "within 3% of the bulk's in at least one method"}, "[1-21]": {"range_across_methods_as_percent_of_their_mean": 4, "it_is": "below the bulk's in every method"}}, "inside_the_film": {"about": "In r²SCAN. The shares of the conductance along [10-1] weigh each state by its projections on the atoms' spheres, which favour d orbitals.", "layers": 12, "spacings_of_the_top_layers_in_the_bulk_and_here_A": [[0.767, 0.757], [0.767, 0.819], [1.534, 1.473]], "the_cover": {"atoms_per_nm2": 8.2, "height_over_the_conductor's_highest_atom_A": 1.0, "bonds_within_1.25_times_its_shortest_A": {"Si": [1.6]}, "percent_of_the_conductance": 3.9}, "percent_of_the_conductance_by_layer_from_the_top": [["Si", 2.6], ["Co", 19.8], ["Si", 2.8], ["Si", 1.7], ["Co", 16.5], ["Si", 2.4], ["Si", 2.4], ["Co", 17.1], ["Si", 2.3], ["Si", 2.8], ["Co", 21.5], ["Si", 4.2]]}, "structure_in_r²SCAN": {"repeat_A": [[3.757, 0.0, 0.0], [1.8785, 3.2536, 0.0]], "currents'_directions": {"[10-1]": [1.0, 0.0, 0.0], "[1-21]": [0.0, -1.0, 0.0]}, "atoms_A": [["Si", 3.871, 2.172, 7.52], ["Co", 1.992, 1.09, 8.171], ["Si", 0.114, 0.005, 8.934], ["Si", 1.992, 1.091, 10.457], ["Co", 0.114, 0.01, 11.236], ["Si", 3.871, 2.182, 11.982], ["Si", 0.114, 0.002, 13.542], ["Co", 3.871, 2.176, 14.283], ["Si", 1.992, 1.104, 15.089], ["Si", 3.871, 2.236, 16.562], ["Co", 1.992, 1.068, 17.381], ["Si", 0.114, 0.022, 18.138], ["O", 1.992, 2.031, 19.142]]}, "run_times": ["r²SCAN relaxation of a bulk crystal, in VASP, 2 runs (3 atoms): 20 to 49 s each on 16 vCPUs (AMD EPYC).", "r²SCAN bands of a bulk crystal, in VASP (3 atoms): 301 s on 32 vCPUs (AMD EPYC).", "PBEsol relaxation of a bulk crystal, in VASP, 2 runs (3 atoms): 12 to 26 s each on 16 vCPUs (AMD EPYC).", "PBEsol bands of a bulk crystal, in VASP (3 atoms): 138 s on 32 vCPUs (AMD EPYC).", "RPBE relaxation of a bulk crystal, in VASP, 2 runs (3 atoms): 9 to 20 s each on 16 vCPUs (AMD EPYC).", "RPBE bands of a bulk crystal, in VASP (3 atoms): 169 s on 32 vCPUs (AMD EPYC).", "PBEsol relaxation of a film, in VASP, 9 runs (12 to 13 atoms): 98 to 1,376 s each on 16 vCPUs (AMD EPYC, Intel Xeon).", "r²SCAN relaxation of a film, in VASP, 2 runs (12 to 13 atoms): 763 to 1,628 s each on 16 vCPUs (AMD EPYC).", "r²SCAN single point of a film, in VASP, 5 runs (12 to 13 atoms): 166 to 1,175 s each on 16 vCPUs (AMD EPYC, Intel Xeon).", "r²SCAN bands of a film, in VASP, 2 runs (12 to 13 atoms): 2,251 to 4,741 s each on 16 vCPUs (AMD EPYC).", "r²SCAN single point of a bulk crystal, in VASP (3 atoms): 129 s on 16 vCPUs (AMD EPYC).", "PBEsol bands of a film, in VASP, 2 runs (12 to 13 atoms): 676 to 1,356 s each on 16 vCPUs (AMD EPYC).", "PBEsol single point of a bulk crystal, in VASP (3 atoms): 29 s on 16 vCPUs (AMD EPYC).", "RPBE bands of a film, in VASP, 2 runs (12 to 13 atoms): 751 to 2,246 s each on 16 vCPUs (AMD EPYC).", "RPBE single point of a bulk crystal, in VASP (3 atoms): 45 s on 16 vCPUs (AMD EPYC).", "PBEsol relaxation of a film, in VASP, which ended unfinished, 2 runs (13 atoms): 1,967 to 1,983 s each on 16 vCPUs (AMD EPYC).", "r²SCAN relaxation of a molecule, in VASP, 2 runs (2 atoms): 24 to 63 s each on 16 vCPUs (AMD EPYC).", "r²SCAN single point of a molecule, in VASP (2 atoms): 34 s on 16 vCPUs (AMD EPYC).", "PBEsol single point of a film, in VASP (12 atoms): 59 s on 16 vCPUs (Intel Xeon).", "PBEsol relaxation of a molecule, in VASP, 2 runs (2 atoms): 14 to 30 s each on 16 vCPUs (AMD EPYC).", "PBEsol single point of a molecule, in VASP (2 atoms): 14 s on 16 vCPUs (AMD EPYC).", "RPBE single point of a film, in VASP (12 atoms): 93 s on 16 vCPUs (AMD EPYC).", "RPBE relaxation of a molecule, in VASP, 2 runs (2 atoms): 17 to 28 s each on 16 vCPUs (AMD EPYC).", "RPBE single point of a molecule, in VASP (2 atoms): 13 s on 16 vCPUs (AMD EPYC)."]}